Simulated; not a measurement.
{"formula": "Mn3Pd2Pt3", "space_group": "Cmmm", "property": "relaxed structure and formation energy", "method": {"name": "r²SCAN", "program": "our DFT code", "known_error": "On magnetic metals in our tests, it missed measured formation enthalpies by 0.08 eV per atom and volumes by 2% on average. Its competing phases and elements may have used any of our builds. Put on one zero, their energies agreed within 0.13 meV per atom in nine of ten, but about one magnetic run in fifty ended in another state."}, "notes": ["A learned potential took the relaxation's first steps, and DFT finished it. No distortion of lower symmetry was looked for, except any that an order of spins or orbitals brings, so the crystal may be unstable against one.", "The values with spin–orbit coupling rest on a further run, with no atom moved and the spins started along c. All the others leave it out. In our tests on six compounds, our DFT code and VASP differed by 0.01 eV per atom on average in the coupling's effect on the formation energy.", "The hull is built from a list of measured and predicted phases of these elements, in the same method. Most of those were relaxed by a learned potential and then loosely by DFT, which in a few left the potential's cell as it was.", "In our tests the cohesive energies of 22 transition metals missed by 0.4 eV per atom on average, and a compound carries its elements' errors in proportion.", "The states at the Fermi level are averaged over about 0.1 eV.", "A label such as Mn1 counts that element's sites, in the structure's order.", "The formation energy is relative to antiferromagnetic δ-Mn (lower in r²SCAN than its usual form), fcc Pd (ferromagnetic in r²SCAN, unlike the real metal; the moments lower that metal by about 10 meV per Pd atom) and fcc Pt.", "Our list of phases has no other structure of this formula, so none was compared.", "r²SCAN can give a metal moments that are too large, or that the real one lacks, and can choose the wrong order.", "r²SCAN's large moments on Mn made several metals' volumes over 5% too large in our tests."], "structure": {"cell": {"a": 7.579, "b": 7.897, "c": 3.969}, "sites": [["Mn", "2a", 0, 0, 0], ["Mn", "4j", 0, 0.2642, 0.5], ["Pd", "4h", 0.2343, 0, 0.5], ["Pt", "2b", 0.5, 0, 0], ["Pt", "4e", 0.25, 0.25, 0]], "relaxed_in": "r²SCAN", "before_relaxation": {"source": "a calculated one from the Open Quantum Materials Database", "space_group": "Cmmm", "cell": {"a": 7.338, "b": 8.115, "c": 4.066}, "sites": [["Mn", "2a", 0, 0, 0], ["Mn", "4j", 0, 0.2754, 0.5], ["Pd", "4h", 0.2246, 0, 0.5], ["Pt", "2b", 0.5, 0, 0], ["Pt", "4e", 0.25, 0.25, 0]]}}, "values": {"formation_energy_eV_per_atom": -0.576, "energy_above_hull_meV_per_atom": 14, "cohesive_energy_eV_per_atom": 4.94, "band_gap_eV": 0.0, "states_at_fermi_level_per_eV_per_atom": 0.46, "unenhanced_sommerfeld_coefficient_mJ_per_K2_per_mol_of_atoms": 1.09, "density_g_per_cm3": 13.46, "volume_Å3_per_atom": 14.85, "magnetic_order": "ferrimagnetic", "kind_of_order_is_decided_in_this_method": true, "net_moment_μB_per_formula_unit": 4.1, "formation_energy_with_spin_orbit_eV_per_atom": -0.559, "band_gap_with_spin_orbit_eV": 0.0, "states_at_fermi_level_with_spin_orbit_per_eV_per_atom": 0.47, "dimensions_of_bonding": 3, "is_polar": false, "nearest_neighbours_Å": {"Mn–Pd": 2.66, "Mn–Pt": 2.72, "Pt–Pt": 2.74}, "neighbours": {"Mn1": "4 Pd at 2.66 Å, 4 Pt at 2.74 Å and 4 Mn at 2.88 Å [cuboctahedron]", "Mn2": "6 Pt (2 at 2.72 and 4 at 2.75 Å), 4 Pd at 2.74 Å and 2 Mn at 2.88 Å [cuboctahedron]", "Pd": "6 Mn (2 at 2.66 and 4 at 2.74 Å) and 6 Pt (4 at 2.80 and 2 at 2.83 Å) [cuboctahedron]", "Pt1": "4 Mn at 2.72 Å, 4 Pt at 2.74 Å and 4 Pd at 2.83 Å [cuboctahedron]", "Pt2": "2 Pt at 2.74 Å, 6 Mn (2 at 2.74 and 4 at 2.75 Å) and 4 Pd at 2.80 Å [cuboctahedron]"}, "shortest_distances_of_other_pairs_Å": {"Pd–Pd": 3.55}, "lowest_mixture_of_other_formulas": [{"formula": "MnPdPt", "space_group": "P4/mmm", "share_of_atoms": 0.75, "formation_energy_eV_per_atom": -0.532, "structure_is_from": "our own calculations"}, {"formula": "MnPt", "space_group": "P4/mmm", "share_of_atoms": 0.25, "formation_energy_eV_per_atom": -0.76, "structure_is_from": "the Materials Project"}], "energy_above_that_mixture_meV_per_atom": 14}, "run_times": {"relaxation_and_ground_state": ["The learned potential PET-OMat, first guess at the structure, which DFT may not use (8 atoms): 11 s on 4 vCPUs (AMD EPYC).", "Our DFT code, r²SCAN single point, 7 runs (8 atoms, spin-polarised): from 9 s (72 k-points) to 28 s (360 k-points, light settings) on 4 vCPUs (AMD EPYC), summing to 1.9 min.", "Our DFT code, r²SCAN single point, 12 runs (spin-polarised): from 11 s (16 atoms, 180 k-points, light settings) to 28 s (16 atoms, 192 k-points, light settings) on 16 vCPUs (AMD EPYC), summing to 3.5 min.", "Our DFT code, r²SCAN relaxation, 3 runs (8 atoms, spin-polarised): from 12 s (300 k-points, 6 steps) to 19 s (800 k-points, 4 steps) on 16 vCPUs (AMD EPYC), summing to 47 s.", "Our DFT code, r²SCAN single point with band energies (8 atoms, 800 k-points, bands at 283 k-points, spin-polarised): 23 s on 16 vCPUs (AMD EPYC).", "Our DFT code, r²SCAN single point with density of states (8 atoms, 192 k-points, 1,536-point k-mesh for the density of states, spin-polarised): 13 s on 16 vCPUs (AMD EPYC).", "Our DFT code, r²SCAN+SOC single point with density of states (8 atoms, 192 k-points, 1,536-point k-mesh for the density of states): 41 s on 16 vCPUs (AMD EPYC).", "Together these used 97 vCPU-minutes."]}}